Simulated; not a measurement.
{"formula": "Zr2Pd2SnGe", "space_group": "Pm", "property": "electric field gradients and quadrupole couplings", "method": {"name": "r²SCAN", "program": "dft", "known_error": "In our tests on 74 crystals, 83 quadrupole couplings of various elements lay typically 10% from the measured ones, and within 25% four times in five, though small ones can be far off."}, "notes": ["The gradients are for atoms at rest. Vzz is the tensor's principal value of largest size. A coupling is the size of eQVzz/h, for the isotope's tabulated quadrupole moment Q (Stone, IAEA, INDC(NDS)-0833, 2021). A site's number counts its element's sites in the structure's order.", "Spin–orbit coupling is left out, which can move the gradients at and beside Sn. In our tests it moved some heavy elements' by next to nothing, and Bi's in Bi₂Se₃ by over half.", "The remaining notes are on the crystal's structure and ground state.", "In an intermetallic compound, boride, carbide or silicide of a transition metal, the gap in r²SCAN can be too wide as well as too narrow."], "caution": "Some of these results are doubtful; see the notes after them.", "structure": {"cell": {"a": 10.823, "b": 4.418, "c": 10.827, "beta": 109.5}, "sites": [["Zr", "1a", 0, 0, 0], ["Zr", "1a", 0.2431, 0, 0.7516], ["Zr", "1a", 0.493, 0, 0.4883], ["Zr", "1a", 0.7481, 0, 0.247], ["Zr", "1b", 0.1201, 0.5, 0.3653], ["Zr", "1b", 0.3687, 0.5, 0.1227], ["Zr", "1b", 0.6269, 0.5, 0.8771], ["Zr", "1b", 0.8685, 0.5, 0.6212], ["Pd", "1a", 0.2431, 0, 0.9991], ["Pd", "1a", 0.4964, 0, 0.7467], ["Pd", "1a", 0.7402, 0, 0.4911], ["Pd", "1a", 0.9966, 0, 0.2426], ["Pd", "1b", 0.1197, 0.5, 0.6264], ["Pd", "1b", 0.3689, 0.5, 0.3655], ["Pd", "1b", 0.6263, 0.5, 0.1281], ["Pd", "1b", 0.8782, 0.5, 0.8777], ["Sn", "1a", 0.4967, 0, 0.9983], ["Sn", "1a", 0.7467, 0, 0.7469], ["Sn", "1a", 0.996, 0, 0.4962], ["Sn", "1b", 0.3704, 0.5, 0.6211], ["Ge", "1a", 0.2452, 0, 0.2455], ["Ge", "1b", 0.1212, 0.5, 0.8733], ["Ge", "1b", 0.6201, 0.5, 0.3704], ["Ge", "1b", 0.8725, 0.5, 0.1223]], "relaxed_in": "r²SCAN", "starting_structure": "a calculated one from the Open Quantum Materials Database"}, "values": {"sites": {"Zr1": {"Vzz_1e21_V_per_m2": -0.59, "asymmetry": 0.65, "isotope": "91Zr", "quadrupole_coupling_size_MHz": 2.53, "highest_NQR_line_MHz": 0.709}, "Zr2": {"Vzz_1e21_V_per_m2": -0.69, "asymmetry": 0.51, "isotope": "91Zr", "quadrupole_coupling_size_MHz": 2.95, "highest_NQR_line_MHz": 0.846}, "Zr3": {"Vzz_1e21_V_per_m2": 0.77, "asymmetry": 0.28, "isotope": "91Zr", "quadrupole_coupling_size_MHz": 3.28, "highest_NQR_line_MHz": 0.969}, "Zr4": {"Vzz_1e21_V_per_m2": -1.5, "asymmetry": 0.13, "isotope": "91Zr", "quadrupole_coupling_size_MHz": 6.37, "highest_NQR_line_MHz": 1.9}, "Zr5": {"Vzz_1e21_V_per_m2": 1.13, "asymmetry": 0.28, "isotope": "91Zr", "quadrupole_coupling_size_MHz": 4.8, "highest_NQR_line_MHz": 1.42}, "Zr6": {"Vzz_1e21_V_per_m2": 0.65, "asymmetry": 0.24, "isotope": "91Zr", "quadrupole_coupling_size_MHz": 2.76, "highest_NQR_line_MHz": 0.819}, "Zr7": {"Vzz_1e21_V_per_m2": -0.71, "asymmetry": 0.84, "isotope": "91Zr", "quadrupole_coupling_size_MHz": 3.01, "highest_NQR_line_MHz": 0.816}, "Zr8": {"Vzz_1e21_V_per_m2": 1.47, "asymmetry": 0.01, "isotope": "91Zr", "quadrupole_coupling_size_MHz": 6.24, "highest_NQR_line_MHz": 1.87}, "Pd1": {"Vzz_1e21_V_per_m2": null}, "Pd2": {"Vzz_1e21_V_per_m2": null}, "Pd3": {"Vzz_1e21_V_per_m2": null}, "Pd4": {"Vzz_1e21_V_per_m2": null}, "Pd5": {"Vzz_1e21_V_per_m2": null}, "Pd6": {"Vzz_1e21_V_per_m2": null}, "Pd7": {"Vzz_1e21_V_per_m2": null}, "Pd8": {"Vzz_1e21_V_per_m2": null}, "Sn1": {"Vzz_1e21_V_per_m2": -0.44, "asymmetry": 0.95}, "Sn2": {"Vzz_1e21_V_per_m2": 1.99, "asymmetry": 0.87}, "Sn3": {"Vzz_1e21_V_per_m2": 1.49, "asymmetry": 0.39}, "Sn4": {"Vzz_1e21_V_per_m2": -1.2, "asymmetry": 0.85}, "Ge1": {"Vzz_1e21_V_per_m2": -0.73, "asymmetry": 0.24, "Vzz_axis": "at 41° to its shortest bond (to Pd)", "isotope": "73Ge", "quadrupole_coupling_size_MHz": 3.46, "highest_NQR_line_MHz": 0.574}, "Ge2": {"Vzz_1e21_V_per_m2": -1.22, "asymmetry": 0.37, "Vzz_axis": "at 17° to its shortest bond (to Pd)", "isotope": "73Ge", "quadrupole_coupling_size_MHz": 5.78, "highest_NQR_line_MHz": 0.952}, "Ge3": {"Vzz_1e21_V_per_m2": 0.91, "asymmetry": 0.79, "Vzz_axis": "towards a neighbouring Pd", "isotope": "73Ge", "quadrupole_coupling_size_MHz": 4.32, "highest_NQR_line_MHz": 0.682}, "Ge4": {"Vzz_1e21_V_per_m2": -1.11, "asymmetry": 0.21, "Vzz_axis": "at 48° to its shortest bond (to Pd)", "isotope": "73Ge", "quadrupole_coupling_size_MHz": 5.26, "highest_NQR_line_MHz": 0.874}}}, "ground_state": {"method": "r²SCAN", "program": "dft", "energy_above_hull_meV_per_atom": 64, "magnetic_order": "none"}, "notes_on_the_results": {"notes": ["In 10²¹ V/m², Vzz comes out as +0.71 (asymmetry 0.67) at Pd1, +0.93 (asymmetry 0.53) at Pd2, +1.01 (asymmetry 0.90) at Pd3, −0.62 (asymmetry 0.97) at Pd4, +0.41 (asymmetry 0.70) at Pd5, −0.25 (asymmetry 0.23) at Pd6, −1.52 (asymmetry 0.15) at Pd7 and −1.53 (asymmetry 0.77) at Pd8. That isn't given as a value, since it's what is left of large parts that cancel, on which our codes have disagreed.", "By Löwdin's projections, Ge2's p orbital along the axis of Vzz holds 1.09 electrons, and the two across it 1.08 each on average; Ge3's p orbital along the axis of Vzz holds 1.08 electrons, and the two across it 1.09 each on average; Ge4's p orbital along the axis of Vzz holds 1.09 electrons, and the two across it 1.08 each on average. These counts move charge from anions to cations, so they compare only between sites with like neighbours, and to about 0.03 electron. In our tests an imbalance of under 0.2 electron followed the gradient poorly.", "Where the asymmetry is near 1, Vzz's sign and axis say little."]}, "run_times": {"this_property": ["r²SCAN single point with electric field gradients (24 atoms, 84 k-points): 55 s on 16 vCPUs (Intel Xeon).", "r²SCAN single point (24 atoms, 84 k-points): 66 s on 16 vCPUs (Intel Xeon).", "Together these used 32 vCPU-minutes."]}}